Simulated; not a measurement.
{"subject": "Segregation of Ni in place of Sc to the Σ3 (112)[1-10] symmetric tilt boundary of Al3Sc (L12)", "series": ["Guests in place of Sc at the Σ3 (112)[1-10] symmetric tilt boundary of Al3Sc (L12), in which the guest changes", "Ni in place of Sc at the grain boundaries of Al3Sc (L12), in which the boundary changes"], "method": "Plane-wave PAW r²SCAN, at a cutoff of 480 eV, with no spin–orbit coupling, zero-point energy or entropy. The periodic cell has 240 sites and one guest for every 1.64 nm² of the boundary, 13.6 Å from its images. Its size is fixed, and its second boundary, whose atoms are held, is 12.8 Å away. The learned potential PET-MAD proposed forms at the boundary from 45 starts. r²SCAN relaxed 9 of those forms, mostly the likeliest to be lowest. The perfect crystal, in a cell of 108 sites, was searched likewise. Throughout, the perfect crystal included, the guest replaces one Sc atom. It may prefer another sort of site, which isn't compared here. A guest beside a vacancy wasn't tried, and a large one may lie lower there. Relaxations ran to 0.015 eV/Å, looser than the program's default, on 2 k-points with a Gaussian smearing of 0.25 eV. Each energy is a single point on 15 k-points, at a smearing of 0.15 eV, with a search for lower electronic states, extrapolated to no smearing. In those the program solves a few k-points and interpolates to the rest, which isn't its default, and the search's trials take a coarser mesh. The other cells' meshes are about as dense. The other methods are such single points on r²SCAN's lowest structures, scaled to their own volume of Al3Sc: PBEsol (360 eV, lengths × 0.9961) and RPBE (360 eV, lengths × 1.0128). Neighbours are an element's atoms up to 1.25 times as far as its nearest. A Bader charge is left out where the program warned that the basins are ill-defined. A segregation energy is a form's energy less that of the guest's lowest form in the perfect crystal, so a negative one means that the boundary binds it. Whether the guest would dissolve or precipitate isn't tested.", "known_errors": "In our tests on 6 cases in conducting compounds, twice the area moved the lowest segregation energy by 0.03 eV on average (3% of the mean size, and at most 0.05 eV), and the change in the work of separation by 0.02 eV on average (2% of the mean size, and at most 0.03 eV). Harder searches on other potentials found a form over 0.05 eV lower, in the bulk or at the boundary, in 1 of 20 random cases, and on the faces in 1 of 20. The wider cells were of NiAl, RuAl and TiN, the searches were in those, ZrN and TaN, and neither had a silicide or an antisite.", "lab_check": "Too few measurements could be compared to pass or fail our segregation energies in conducting compounds. Against the only one, a loosely measured free energy in NiAl, r²SCAN bound the guest too strongly, by 438% of the measured size.", "clean_boundary": {"method": "r²SCAN", "crystal": "L12", "sigma": 3, "disorientation_deg": 60.0, "energy_J_m2": 0.94, "excess_volume_A": 0.29, "roomiest_hole_radius_A": 2.17, "roomiest_hole_radius_in_the_bulk_A": 2.04, "repeat_in_coincidence_cells": 2, "found_by": "A search of 9,263 trials on interatomic potentials, ranked by the learned PET-MAD, varied the grains' slide, the boundary's number of atoms and its repeat, at the crystal's composition. r²SCAN relaxed the lowest candidates, and this is the lowest of those that ended soundly, or the simplest that ties with it. Another form lies within 3% of its energy."}, "in_the_perfect_crystal": [{"form": "in place of Sc", "r²SCAN": {"site_without_the_guest": {"neighbours": "12 Al at a mean 2.89 Å", "Voronoi_volume_A3": 17.1}, "guest_off_that_site_A": 0.8, "guest_to_neighbours_A": {"Al": [2.4, 2.4, 2.4, 2.4, 2.85, 2.86, 2.86, 2.86], "Sc": [3.31]}, "guest_Voronoi_volume_A3": 15.4, "largest_move_of_the_host_A": 0.15, "guest_Bader_charge_e": -2.17}}], "at_the_boundary": [{"form": "in place of Sc, 2.0 Å from the plane (the tightest site)", "such_places_per_nm2": 2.44, "r²SCAN": {"site_without_the_guest": {"neighbours": "11 Al at a mean 2.84 Å", "Voronoi_volume_A3": 16.8}, "guest_off_that_site_A": 0.53, "guest_to_neighbours_A": {"Al": [2.46, 2.49, 2.5, 2.56, 2.58, 2.66, 2.78, 2.82, 2.85, 3.01]}, "guest_Voronoi_volume_A3": 14.3, "largest_move_of_the_host_A": 0.37, "segregation_energy_eV": -1.12}}, {"form": "in place of Sc, 1.3 Å from the plane (the roomiest site)", "such_places_per_nm2": 1.22, "r²SCAN": {"site_without_the_guest": {"neighbours": "11 Al at a mean 3.10 Å and 3 Sc at a mean 3.22 Å", "Voronoi_volume_A3": 19.8}, "guest_off_that_site_A": 1.16, "guest_to_neighbours_A": {"Al": [2.56, 2.56, 2.58, 2.58, 2.91, 2.92, 3.16, 3.16], "Sc": [2.93, 2.93, 2.94]}, "guest_Voronoi_volume_A3": 17.1, "largest_move_of_the_host_A": 0.31, "guest_Bader_charge_e": -1.4, "segregation_energy_eV": -1.03}}, {"form": "in place of Sc, 0.4 Å from the plane", "such_places_per_nm2": 2.44, "r²SCAN": {"site_without_the_guest": {"neighbours": "11 Al at a mean 3.00 Å and 1 Sc at a mean 3.05 Å", "Voronoi_volume_A3": 19.2}, "guest_off_that_site_A": 1.3, "guest_to_neighbours_A": {"Al": [2.44, 2.52, 2.55, 2.57, 2.7, 2.79, 2.83], "Sc": [2.9, 3.02]}, "guest_Voronoi_volume_A3": 16.8, "largest_move_of_the_host_A": 0.23, "guest_Bader_charge_e": -1.66, "segregation_energy_eV": -0.92}}, {"form": "off its site, on the plane, with one Sc site left empty 3.2 Å away", "such_places_per_nm2": 1.22, "r²SCAN": {"site_without_the_guest": {"neighbours": "11 Al at a mean 2.86 Å and 6 Sc at a mean 4.03 Å", "Voronoi_volume_A3": 17.3}, "guest_off_that_site_A": 3.21, "guest_to_neighbours_A": {"Al": [2.31, 2.32, 2.32, 2.32, 2.39, 2.46, 2.46], "Sc": [3.08, 3.36, 3.66, 3.67]}, "guest_Voronoi_volume_A3": 12.2, "largest_move_of_the_host_A": 0.33, "segregation_energy_eV": -0.74}}, {"form": "in place of Sc, 2.9 Å from the plane", "such_places_per_nm2": 1.22, "r²SCAN": {"site_without_the_guest": {"neighbours": "12 Al at a mean 2.88 Å", "Voronoi_volume_A3": 16.8}, "guest_off_that_site_A": 0.74, "guest_to_neighbours_A": {"Al": [2.37, 2.43, 2.46, 2.51, 2.55, 2.7, 2.93, 2.93, 2.96]}, "guest_Voronoi_volume_A3": 14.8, "largest_move_of_the_host_A": 0.26, "segregation_energy_eV": -0.49}}, {"form": "in place of Sc, 2.9 Å from the plane", "such_places_per_nm2": 1.22, "r²SCAN": {"site_without_the_guest": {"neighbours": "12 Al at a mean 2.89 Å", "Voronoi_volume_A3": 17.1}, "guest_off_that_site_A": 0.78, "guest_to_neighbours_A": {"Al": [2.41, 2.41, 2.5, 2.5, 2.65, 2.72, 2.79, 2.79]}, "guest_Voronoi_volume_A3": 15.1, "largest_move_of_the_host_A": 0.31, "guest_Bader_charge_e": -2.44, "segregation_energy_eV": -0.29}}], "lowest_form": {"segregation_energy_eV": {"r²SCAN": -1.12, "PBEsol": -1.06, "RPBE": -0.91}, "agreement": "The methods agree on the sign. In r²SCAN, PBEsol and RPBE the boundary binds the guest. They span 0.21 eV, or 19% of the largest."}, "cohesion": {"method": "The cell is parted at the weakest cut that was found for the clean boundary (others may be as weak) by 13 Å of vacuum, with a dipole correction, and relaxed. The change in the work of separation is the guest's energy on the faces less that in its lowest form at the boundary (Rice and Wang's measure), so a positive one strengthens it and a negative one embrittles it. This is ideal brittle parting, with no plasticity, and it matters only as far as the guest gathers there. r²SCAN relaxed 4 of the potential's forms on the faces.", "lab_check": "Too few measurements could be compared to pass or fail our changes to cohesion in conducting compounds. r²SCAN had the right sign for 0 of 2 guests that mechanical tests find to strengthen NiAl's boundaries, or for 2 of 2 with the guest left where the cut finds it. No other compound was checked.", "doubts": ["Some of these results are doubtful; see the notes after them."], "with_the_guest_in_its_lowest_form_on_or_just_under_either_face": {"form": "in place of Sc, 1.8 Å beneath the outermost plane of a face that ends in Al", "r²SCAN": {"site_without_the_guest": {"neighbours": "8 Al at a mean 3.11 Å and 3 Sc at a mean 3.15 Å"}, "guest_off_that_site_A": 0.83, "guest_to_neighbours_A": {"Al": [2.47, 2.61, 2.65, 2.7, 2.71, 2.82, 2.93], "Sc": [2.84, 2.85, 2.86]}, "guest_Voronoi_volume_A3": 16.6, "largest_move_of_the_host_A": 0.99, "change_in_work_function_eV": 0.01, "segregation_energy_eV": -2.12}, "change_in_work_of_separation_eV_per_guest": {"r²SCAN": -1.0, "PBEsol": -1.03, "RPBE": -0.82}, "at_this_coverage": {"r²SCAN": {"J_m2": -0.1, "percent_of_the_clean_work": -4.1}}, "agreement": "The methods agree on the sign. In r²SCAN, PBEsol and RPBE it lowers the work of separation of the boundary. They span 0.21 eV, or 20% of the largest."}, "with_the_guest_left_where_that_cut_finds_it": {"form": "in place of Sc, 1.2 Å beneath the outermost plane of a face that ends in Al and Sc, though open to the vacuum", "r²SCAN": {"site_without_the_guest": {"neighbours": "7 Al at a mean 2.87 Å"}, "guest_off_that_site_A": 0.83, "guest_to_neighbours_A": {"Al": [2.35, 2.36, 2.43, 2.43, 2.64, 2.71, 2.71]}, "largest_move_of_the_host_A": 0.29, "guest_Bader_charge_e": -2.61, "change_in_work_function_eV": 0.16, "segregation_energy_eV": -1.49}, "change_in_work_of_separation_eV_per_guest": {"r²SCAN": -0.37, "PBEsol": -0.39, "RPBE": -0.33}, "at_this_coverage": {"r²SCAN": {"J_m2": -0.04, "percent_of_the_clean_work": -1.5}}, "agreement": "The methods agree on the sign. In r²SCAN, PBEsol and RPBE it lowers the work of this parting, which isn't the easiest. They span 0.06 eV, or 15% of the largest."}, "notes_on_the_results": {"doubts": ["In r²SCAN, on the faces, the cell without the guest is magnetic, which may be an artefact."]}}, "structure": {"about": "The lowest form at the boundary, relaxed in r²SCAN, in Å, from the guest outwards. The boundary is normal to z.", "cell": [[11.559, 7.078, 0.0], [-11.559, 7.078, 0.0], [0.0, 0.0, 25.61]], "atoms": "Ni 0.00 0.00 0.00; Al -0.97 0.15 -2.25; Al -2.48 0.12 0.08; Al -1.02 0.51 2.22; Al 0.45 -2.12 -1.35; Al -1.01 -2.10 1.10; Al -0.99 2.46 -0.16; Al 1.71 0.48 2.14; Al 1.87 0.17 -2.11; Al 1.77 -1.97 1.04; Al 1.77 2.42 -0.19; Al 3.43 0.21 0.17; Sc -2.45 -2.22 -1.46; Sc 0.46 2.53 -2.98; Sc 0.41 2.89 2.92; Sc 3.40 -2.20 -1.40; Al -1.02 -1.86 3.82; Al -3.82 0.44 2.34; Al -3.89 0.14 -2.31; Al -3.87 -2.14 1.13; Al -0.97 -2.18 -3.90; Al -0.99 -4.46 -0.26; Al -2.42 2.49 -3.01; Al 1.94 -1.90 3.74; Al -3.83 2.57 -0.25; Al 0.46 0.49 4.65; Al -2.42 2.94 2.83; Al 0.48 0.19 -4.73; Al 1.84 -4.41 -0.38; Al 1.91 -2.16 -3.87; Sc 3.39 2.81 2.23; Al 0.46 4.82 -1.33; Sc 0.39 -4.19 2.82; Al 3.34 2.50 -2.98; Al -0.97 4.91 1.14; Al 4.79 0.16 -2.29; Sc -2.41 0.51 4.74; Sc -2.42 0.16 -4.77; Sc -5.35 0.20 0.05; Al 1.81 4.96 1.15; Sc 0.46 -4.53 -3.00; Al 4.90 0.34 2.40; Al 4.97 -2.09 1.12; Al 4.86 2.60 -0.35; Sc -2.40 4.85 -1.43; Al -2.42 -4.15 2.87; Al -3.83 -1.88 3.87; Sc 3.34 0.46 4.71; Sc 3.35 -4.25 2.14; Sc 3.35 0.18 -4.78; Al -3.83 -4.48 -0.29; Al -5.32 -2.21 -1.39; Al -3.89 -2.20 -3.92; Al -2.42 -4.57 -3.02; Sc 3.34 4.86 -1.34; Al -0.97 2.54 -5.54; Al -0.98 2.86 5.48; Al -0.96 4.86 -3.90; Sc 6.31 0.19 0.05; Al 1.91 2.54 -5.54; Al 4.72 -1.97 3.83; Al 3.35 -4.54 -3.03; Al 1.93 2.84 5.43; Al 1.91 4.87 -3.88; Al 4.80 -2.18 -3.91; Al -1.02 5.20 3.88; Sc -5.30 2.53 -3.00; Sc 0.47 -1.88 6.32; Sc -5.25 2.83 2.89; Al 1.98 5.13 3.86; Sc 0.48 -2.16 -6.39; Al 6.29 -2.20 -1.40; Al -0.97 -4.20 5.46; Al -2.42 -1.89 6.35; Al -6.67 -2.09 1.14; Al 1.94 -4.20 5.37; Al -5.30 0.48 4.75; Al -6.73 0.36 2.42; Al -6.78 0.16 -2.31; Al -5.33 0.18 -4.79; Al -2.42 -2.18 -6.43; Al -6.72 2.62 -0.40; Al -3.87 2.54 -5.55; Al -0.97 -4.53 -5.55; Al -3.86 2.85 5.48; Al -0.97 0.45 7.21; Sc 6.23 2.52 -2.99; Al -0.98 0.15 -7.30; Al 1.91 -4.52 -5.55; Al 3.35 -1.90 6.33; Al 1.92 0.44 7.20; Sc 6.32 2.83 2.88; Al 3.36 -2.15 -6.43; Al 1.93 0.16 -7.36; Al 4.78 2.84 5.42; Al 4.80 2.55 -5.55; Al 6.24 0.18 -4.79; Al 6.26 0.48 4.75; Al -3.86 -4.22 5.48; Al -6.79 -1.96 3.85; Al 7.71 0.14 -2.33; Sc 0.48 4.90 -6.41; Al -6.77 -2.20 -3.90; Al 7.74 -2.15 1.14; Al 0.46 -6.57 4.75; Al 7.77 0.44 2.36; Al -3.87 -4.54 -5.55; Al -3.86 0.45 7.23; Al -8.22 0.28 0.15; Sc 0.47 5.18 6.37; Al -3.87 0.14 -7.31; Al -2.42 4.89 -6.42; Al 0.46 2.52 -8.03; Al 0.48 2.80 8.00; Sc -5.31 -1.91 6.37; Al -2.42 5.17 6.37; Sc -5.32 -2.18 -6.42; Al 4.79 0.44 7.21; Sc -2.42 2.51 -8.00; Al 3.36 4.91 -6.42; Al 4.78 0.17 -7.36; Sc -2.42 2.82 8.01; Al 7.72 -1.88 3.88; Al 7.69 -2.20 -3.92; Sc 3.36 2.56 -8.00; Al 0.48 -4.27 7.98; Sc 6.23 -1.91 6.36; Sc 3.36 2.80 7.99; Al -0.97 -1.90 8.86; Al -6.76 2.55 -5.56; Al -6.78 2.84 5.42; Al 9.17 0.17 0.10; Sc 6.24 -2.18 -6.42; Al -1.02 -2.18 -8.92; Al 0.46 -4.55 -8.03; Al 1.91 -1.91 8.86; Sc -2.42 -4.26 8.00; Al 1.97 -2.10 -8.96; Sc -8.20 0.45 4.79; Sc -8.21 0.18 -4.80; Sc -2.42 -4.57 -8.00; Sc 3.36 -4.27 7.97; Sc 3.36 -4.52 -8.00; Sc 0.46 0.44 9.77; Al -3.87 -1.90 8.87; Al -6.75 0.44 7.23; Al -9.64 0.15 -2.31; Sc 0.40 0.17 -9.92; Al -5.30 2.51 -8.04; Al -3.83 -2.18 -8.92; Al -9.68 0.36 2.42; Al -5.32 2.80 8.00; Al -6.78 0.16 -7.36; Al -2.42 0.45 9.75; Al -2.42 0.07 -9.92; Al -1.02 4.90 -8.92; Al 4.79 -1.91 8.87; Al 3.35 0.43 9.75; Al -0.97 5.18 8.87; Sc 9.15 0.16 -4.78; Sc 9.15 0.49 4.79; Al 4.75 -2.10 -8.96; Al 1.97 4.98 -8.96; Al 1.92 5.17 8.88; Al 6.26 2.51 -8.03; Al 6.24 2.80 8.00; Al -8.20 -1.92 6.37; Al 7.69 0.44 7.24; Al 7.69 0.14 -7.31; Al -1.03 2.57 -10.43; Al 10.55 0.44 2.37; Al 10.60 0.13 -2.32; Al 1.87 2.65 -10.37; Al -0.97 2.82 10.48; Al 1.93 2.80 10.49; Sc -11.08 0.20 0.06; Sc -5.31 0.44 9.78; Sc 3.36 0.20 -10.66; Sc -5.24 0.17 -9.92; Al -6.76 -1.91 8.88; Al -0.97 -4.25 10.48; Al -3.81 2.57 -10.43; Al -1.03 -4.51 -10.43; Al 1.87 -4.42 -10.37; Al -6.81 -2.10 -8.96; Al 1.92 -4.27 10.49; Al -3.87 2.83 10.49; Al 0.46 -1.91 11.39; Sc 6.25 0.44 9.77; Al 4.84 2.65 -10.37; Sc -2.42 -1.90 11.35; Sc 6.31 0.17 -9.92; Sc 0.46 -6.64 9.78; Al 4.79 2.80 10.49; Al -0.99 -1.95 -11.68; Al 7.68 -1.90 8.87; Al -3.87 -4.25 10.49; Al 1.80 -2.00 -11.68; Al -3.81 -4.51 -10.43; Al 7.73 -2.18 -8.92; Sc 3.36 -1.94 11.42; Al -9.65 0.44 7.23; Al -11.08 0.19 -4.79; Al -9.63 0.16 -7.36; Al -3.85 -1.95 -11.68; Al 0.45 5.17 11.40; Al 1.86 0.34 12.39; Al -1.00 0.38 12.49; Al -6.72 2.65 -10.37; Sc -2.42 5.17 11.35; Al -5.30 -1.91 11.40; Al -8.20 0.43 9.76; Al -0.99 5.13 -11.68; Al -6.77 2.81 10.49; Al 4.92 -2.00 -11.68; Al 10.59 0.45 7.24; Al 1.80 5.08 -11.68; Al 10.58 0.14 -7.30; Sc 0.47 2.76 -12.74; Al -3.84 0.37 12.50; Al 6.26 -1.91 11.40; Al -2.42 2.79 -12.70; Al 4.85 0.34 12.39; Al 3.36 2.69 -12.64; Al 9.14 0.46 9.76; Sc -8.20 0.20 -10.66; Sc 0.47 -4.32 -12.74; Al 9.14 0.07 -9.92; Al -6.64 -2.00 -11.68; Al -2.42 -4.29 -12.70; Al 3.36 -4.39 -12.64; Sc -5.32 2.76 -12.74; Al -6.71 0.34 12.39; Al 7.71 -1.95 -11.68; Sc -8.20 -1.94 11.42; Sc 6.24 2.76 -12.74; Al 7.72 0.37 12.50; Sc -11.16 0.17 -9.92; Al -9.70 0.34 12.39; Al 10.56 0.38 12.50"}, "run_times": ["relaxations with the learned potential PET-MAD, which propose the guest's sites, 3 runs (108 to 240 atoms): 83 to 498 s each on 16 vCPUs (AMD EPYC, Intel Xeon).", "r²SCAN relaxation, 5 runs (108 to 240 atoms): 88 to 887 s each on 8 vCPUs (AMD EPYC, Intel Xeon).", "r²SCAN single point, with a search for lower electronic states, in the DFT code (108 atoms): 342 s on 8 vCPUs (AMD EPYC).", "r²SCAN single point, with a search for lower electronic states, in the DFT code (108 atoms): 24 s on one H200.", "PBEsol stresses of the perfect crystal, for its lattice, in the DFT code (4 atoms): 5 s on 16 vCPUs (AMD EPYC).", "PBEsol single point, with a search for lower electronic states, in the DFT code, 2 runs (108 atoms): 109 to 120 s each on 8 vCPUs (AMD EPYC).", "RPBE stresses of the perfect crystal, for its lattice, in the DFT code (4 atoms): 5 s on 16 vCPUs (AMD EPYC).", "RPBE single point, with a search for lower electronic states, in the DFT code, 2 runs (108 atoms): 111 to 112 s each on 8 vCPUs (AMD EPYC).", "r²SCAN relaxation, 9 runs (240 atoms): 286 to 405 s each on 16 vCPUs (AMD EPYC, Intel Xeon).", "r²SCAN single point, with a search for lower electronic states, in the DFT code, 7 runs (240 atoms): 588 to 1,737 s each on 32 vCPUs (AMD EPYC, Intel Xeon).", "PBEsol single point, with a search for lower electronic states, in the DFT code, 5 runs (240 atoms): 26 to 62 s each on one H100.", "RPBE single point, with a search for lower electronic states, in the DFT code, 5 runs (240 atoms): 28 to 55 s each on one H100.", "r²SCAN relaxation, 8 runs (240 atoms): 27 to 68 s each on one H100.", "r²SCAN single point, with a search for lower electronic states, in the DFT code, 3 runs (240 atoms): 100 to 178 s each on one H100."]}